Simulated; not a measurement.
{"film": "amorphous In–Ga–Zn oxide (In:Ga:Zn = 1:3:2)", "defect": "one added F", "series": "Added F atoms in amorphous In–Ga–Zn oxide (In:Ga:Zn = 1:3:2), from site to site", "method": "Plane-wave PAW DFT in our DFT code, at the one k-point (¼, ¼, ¼) and at the film's own fixed lattice. r²SCAN found the structures, with the middle of a smooth cutoff at 330 eV in the searches and then at 540 eV. HSE06, DD-PBE0 and HISS are single points at those structures, at 510 eV. DD-PBE0 has 1/ε∞ = 0.294 of exact exchange, by the film's calculated ε∞, and HISS is a double range-separated hybrid. An even number of electrons was relaxed without spin, and then tested for a lower magnetic state in r²SCAN, but not in the hybrids. \"HSE06, relaxed\" is no single point, but has each structure converged again in HSE06. At each charge DFT relaxed starting structures about the site. Where a first round of those gave a form of the wanted sort, with an even number of electrons, a learned potential proposed more. The lowest form of that sort was taken, which needn't be the lowest in the cell. Where hops were searched, it then settled, step by step, into any lower minimum that it reaches with its charge kept, either over less than 0.2 eV or, if that minimum is no hop away, by a way no higher than its lowest hop. The film wasn't annealed about it. Only the ion F⁻ was searched, between the film's atoms or in the place of an O that it pushes out. The first starts lay within about 3.5 Å of the chosen O, and were followed wherever they relaxed to. A formation energy has the Fermi level at the same method's conduction edge, counts F from ½F₂ at rest, and has Kumagai and Oba's correction for a charge's images. The edges are from a 2×2×2 mesh through Γ. Electrons that spread over more than a quarter of the atoms are the band's, and give no value. Atoms' charges and spins, lengths and harmonic wavenumbers are r²SCAN's, the last with all but the defect's own atoms held. A free energy adds the ideal gases, those atoms' modes and an O₂'s spin states, less the chosen O's three modes for each O of the film that those atoms include or replace, and no other change in the film's vibrations or edges. To see whether the glass itself had relaxed, each of r²SCAN's forms was undone and relaxed, which can miss a gain. A form one hop away wasn't, and may include one. It's the end of a hop that was recorded, and others may end lower. In, Ga and Zn count as bonded to O, F or N within 2.65, 2.35 and 2.5 Å, and to Cl within 0.35 more. Two anions are bonded within 2.1 Å, or 2.3 with Cl. A metal's count of O leaves out an added O₂. Its bond to O is broken or made if it passes that length by 0.15 Å on both sides. Coordinates are in Å from the middle of the defect's anions, or from the O that has most of a lone hole, as are a form's distances to the chosen site and to other forms. The film's change leaves out any atom that is added or taken out, with its bonds.", "film's_making": "The film is modelled by 8 cubic, periodic and stoichiometric cells of 168 atoms, with no surface and no hydrogen of their own. A learned potential cooled each from a melt, at 10 K/ps from 1,900 to 700 K, at no pressure. r²SCAN relaxed the cells to zero pressure, though a cube keeps a shear stress of about 1 GPa, and aged them: it put a vacancy (neutral, and +2) or a proton at each O, or a hydride beside each metal atom, relaxed, undid that and relaxed again, and kept any form that was over 0.04 eV lower with no O–O or metal–metal bond. A wider search can still find lower ones. A sputtered or ALD film isn't made so, and its structure may differ.", "known_errors": "At 30 sites of ten such defects in three compositions, r²SCAN's search was repeated with up to twice the starts and other random shakes. Of their 55 forms, 51 kept their energy within 0.05 eV. The other four differed by 0.3 to 0.5 eV (20 to 35% of r²SCAN's mean gap), two each way, so a search can miss a lower form. In cells four times as large, relaxed again in r²SCAN at the lower cutoff and with no new search, 55 formation energies moved by 0.13 eV, and 39 levels by 0.12 (root mean squares; both about 9% of that gap). Those of charged added O, of two holes and of two trapped electrons moved by up to 0.5. At the same structures, 16 r²SCAN levels differed in VASP by 0.04 eV, and 47 formation energies by 0.08 (root mean squares; 3 and 6% of that gap).", "lab_check": "No energy or level of this defect in an amorphous film was compared with a measurement, so those and their trends with composition are unchecked. In crystals, the enthalpies of making ZnF₂ and GaF₃ from their metals' oxides and F₂, with O₂ given off, were compared with measured ones, at 298 K and with r²SCAN's harmonic modes. HSE06's were 2.5% off (0.05 eV for each F; a root mean square), within our bar of 0.2 eV, r²SCAN's and DD-PBE0's 3%, and HISS's 6%. HSE06's gap of amorphous InGaZnO₄ is 21% under measured ones, and DD-PBE0's and HISS's are 8 to 9% over.", "cell": {"atoms": "In12 Ga36 Zn24 O96", "side_Å": 12.77, "film's_density_g/cm³": 5.48}, "site": "cell 6, site 134, an O that was chosen at random, apart from its cell's others", "cell's_gap_eV": {"r²SCAN": 1.71, "HSE06": 2.84, "DD-PBE0": 3.98, "HISS": 3.83, "HSE06, relaxed": 2.96}, "calculated_static_permittivity_in_the_correction": 11.3, "charges": [{"charge": "−1", "starting_structures": "45", "it_is": "a fluoride ion", "its_anions": [{"atom": "F", "its_metals_(and_how_many_O_each_has)": "Zn at 2.04 Å (4 O), Ga at 2.20 Å (4 O), In at 2.51 Å (5 O)", "Bader_charge_e": -0.81}], "from_the_chosen_site_Å": 3.21, "film's_change": {"furthest_move": "O by 1.96 Å", "move_over_0.5_Å": "2 O and 1 Ga", "bonds_broken": "2 Zn–O", "bonds_made": "1 Zn–O"}, "atoms_within_3.5_Å_xyz": "F 0.00 0.00 0.00; Zn 0.54 -0.57 -1.89; Ga -0.48 -1.97 0.87; In 2.05 0.23 1.43; O 1.18 -1.77 1.65; O -1.88 -0.86 1.77; O -0.98 -2.43 -0.87; O 1.55 -2.09 -1.12; Ga -1.12 0.68 2.53; O 0.62 1.02 2.68; O 2.25 2.11 0.51; Ga -2.32 2.13 -0.15; O 1.81 0.79 -2.51; O -1.90 2.03 1.62; O -1.13 0.44 -3.12; O -1.19 2.83 -1.39; O -3.21 0.66 -0.81; Ga 2.38 2.04 -1.28; O 3.45 -0.54 0.11", "its_own_atoms'_wavenumbers_cm⁻¹": [312, 231, 195], "formation_energy_eV": {"r²SCAN": -3.65, "HSE06": -3.68, "DD-PBE0": -4.24, "HISS": -4.42, "HSE06, relaxed": -3.7}, "of_which_the_images'_correction_in_r²SCAN_eV": 0.11, "to_add_for_a_free_energy_eV": {"against": "1 bar of F₂", "100 °C": 0.31}}], "notes": ["At charge −1, the film doesn't go back once the defect is undone, but in r²SCAN stays 0.36 eV over where it began."], "note_on_the_runs": "A run of rough relaxations has up to four, with the time of all and the steps of the longest.", "run_times": ["rough r²SCAN relaxations of a search, in our DFT code, 13 runs (168 to 169 atoms): 221 to 931 s each on 4 vCPUs (AMD EPYC, Intel Xeon).", "relaxations with a learned potential, and not DFT (169 atoms): 7 s on one shared H100.", "r²SCAN relaxation and single point, in our DFT code, 3 runs (168 to 169 atoms): 173 to 351 s each on 8 vCPUs (AMD EPYC, Intel Xeon).", "single points in HSE06, DD-PBE0, HISS, with the search for lower states, in our DFT code (169 atoms): 42 s on one H100.", "HSE06 relaxation and single point, in our DFT code (169 atoms): 35 s on one H100.", "r²SCAN force constants by finite differences, in our DFT code, 2 runs (168 to 169 atoms): 236 to 520 s each on 8 vCPUs (AMD EPYC, Intel Xeon).", "the molecule F₂ in each method, with its modes, in our DFT code (2 atoms): 341 s on 8 vCPUs (Intel Xeon).", "rough r²SCAN relaxations of a search, in our DFT code (168 atoms): 54 s on 8 vCPUs (AMD EPYC).", "single points in HSE06, DD-PBE0, HISS, with the search for lower states, in our DFT code (168 atoms): 40 s on one H200.", "HSE06 relaxation and single point, in our DFT code (168 atoms): 32 s on one H200.", "single points in r²SCAN, HSE06, DD-PBE0, HISS, with the search for lower states, in our DFT code (168 atoms): 119 s on one H200.", "single points in HSE06, with the search for lower states, in our DFT code (168 atoms): 43 s on one H200."]}